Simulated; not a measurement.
{"what": "the Ta 4f XPS line, atom by atom", "series": ["the Ta 4f line in this stack, by the atom's bonds and depth, with typical atoms of the commonest and the most unlike bondings"], "stack": "amorphous Ta₂O₅ between TiN(001) electrodes", "model": "The clean cell has 270 atoms and an area of 116 Å², with sides of 10.8 and 10.8 Å. It repeats the electrode and the oxide with no vacuum, so it's a shorted capacitor with two interfaces, whose outer planes of metal are 18.3 Å apart. The electrode is 5 atomic planes of rock-salt TiN(001). It has r²SCAN's lattice. The oxide has its exact formula, with no further oxygen for the electrode. So thin a glass lies partly in layers along the electrodes. The learned potential PET-MAD melted the oxide and cooled it over 19 ps to its bulk's density, with springs that kept the electrode whole and the layers from mixing. r²SCAN took the lowest of 3 such stacks, tried 28 local disturbances on it (none of the last round lowered it by over 0.06 eV), and relaxed its atoms and period. It is one model, and a real interface has many structures. A barrier comes from a straight line through the oxide's inner potentials, extended towards the metal, though in a glass they can bend. ", "method": "XPS binding energies by ΔSCF in VASP 6.6.1, with plane waves to 420 eV and PAW potentials, in the meta-GGA r²SCAN, the meta-GGA LAK and the GGA PBEsol, each self-consistent. A binding energy is the total energy with one core electron taken from one atom, less the ground state's, with the atoms held. The valence electrons relax about the hole. The hole is spherical and has no spin, and the other core electrons are frozen, so there are no multiplets, spin–orbit splittings, satellites or widths. The structures were relaxed beforehand in our DFT code's r²SCAN. The runs have the one k-point (¼, ¼, 0), 0.2 eV of Gaussian smearing and no spin. The electron goes to the Fermi level, so the cell stays neutral. The hole's periodic images are removed by this study's own model of a Gaussian charge between grounded plates, with the oxide's calculated optical permittivity. The metal's electrons screen the hole, partly on its own atom, whose gain is counted in the bands within about 1 eV of the Fermi level. Holes are made only in the metal and within about 5.5 Å of it, since in so small a cell a further one and its images can pull the oxide's conduction band down to the Fermi level. The PAW files are N, O, Ta_sv_GW and Ti_sv. Where mixing didn't settle, a run went on by direct minimisation, and any error from FEXCP is that first try's.", "known_errors": "Against measurements, this study's HSE06 values (r²SCAN's at metals) were off on average by 0.32 eV (28.4%) in 55 shifts of atoms at interfaces or defects (with the right sign in 50 of the 51 of 0.3 eV or more), 0.33 eV (12.1%) in 16 shifts between layers (with the right sign in 16 of the 16 of 0.3 eV or more) and 0.42 eV (42% of a typical shift of 1 eV) in 38 lines counted from another element's or from a metal's Fermi level. Our marks are 25% with nine right signs in ten for each of the first two groups, and 0.5 eV for the third. By those, the first misses. Without GeO₂'s values, whose miss led us to change Ge's PAW file, the first group was 0.29 eV (26.6%) off, and the first misses. 49 more measured values have no calculated one. A measured peak's assignment to a bonding is itself often inferred, and some were measured on another shell, as Ga's and Ge's 3d. As a test of the frozen core, HSE06's shifts between gas molecules were set against all-electron ΔSCF in PySCF: Ta 4f was, in one shift, 0.02 eV (1%) too small. The oxide's binding energies include this model's interface dipole, and are probably too high: against 18 measurements, such stacks' barriers for electrons in our DFT code's HSE06 were 0.8 eV off on average (25%) with oxidised interfaces and 1.3 eV (42%) with stoichiometric ones, mostly too low. In r²SCAN, in two stacks on Ru, a 4 × 4 mesh of k-points lowered the metal's line by 0.12 to 0.13 eV, which can be most of a metal atom's shift, and six of the oxide's by up to 0.06 eV (6% of a shift of 1 eV). In four stacks, twice the area moved eight of the oxide's lines by −0.07 to +0.12 eV. It raised most those whose hole draws part of an electron into the oxide, as happens where the barrier is low. ", "notes": ["A hole within 3.5 Å of the metal can take much of an electron from it. Its value is then that of this well-screened state, which lies up to about 1 eV under the poorly screened one, may hold only part of the line's intensity, and doesn't count in a mean line. That is so in r²SCAN, LAK and PBEsol for Ta228, Ta217, Ta237, Ta187 and Ta137.", "No value is given where the hole and its periodic images pull an empty level of the oxide down to the Fermi level, and so draw electrons from the metal, which sudden photoemission need not do. That is so in r²SCAN, LAK and PBEsol for Ta157 and Ta167."], "conventions": "A shift is positive where the binding energy is higher, and counts from a layer's mean line in the clean stack: Ta 4f from that of the amorphous Ta₂O₅. A mean line is that of the layer's regular inner atoms, with their mean initial state and the mean screening of up to three of them. In the oxide they are those 3 to 5.5 Å from the metal, which screens them more than it would a thick film, and so unevenly that this zero is uncertain by a few tenths of an eV. A shift's initial-state part is that of the core's Kohn–Sham level in the ground state, and its final-state part is the rest, which comes from how the hole is screened. Each binding energy is calculated as a difference from the same line in a gas. A shift uses no measured value. Bader charges are our DFT code's, in r²SCAN, without the hole. Atoms keep their numbers in the clean stack. A depth counts from the plane that divides two layers, which an interface's own atoms can lie on either side of.", "mean_lines": [{"line": "Ta 4f", "layer": "amorphous Ta₂O₅", "inner_atoms": 10, "of_which_a_hole_counts_in_the_mean": 0, "shift_eV": "the zero", "standard_deviation_of_their_initial_state_shifts_in_PBEsol_eV": 0.3}], "atoms_with_a_hole": [{"atom": "Ta237", "place": "2.1 Å into the amorphous Ta₂O₅ from the electrode's outer plane at interface 1", "bonds_angstrom": {"O251": 1.94, "O181": 1.958, "O178": 1.965, "N111": 2.013, "O185": 2.094, "O227": 2.226}, "bader_charge": 2.77, "Ta 4f binding energy from the Fermi level, less that of gaseous TaF₅ from the vacuum, eV": {"r²SCAN": -10.77, "LAK": -10.62, "PBEsol": -10.54}, "its_gain_of_electrons_with_the_hole_in_r²SCAN": 0.66}, {"atom": "Ta228", "place": "3.1 Å into the amorphous Ta₂O₅ from the electrode's outer plane at interface 1", "bonds_angstrom": {"O164": 1.808, "O206": 1.935, "O220": 1.987, "O239": 2.062, "O170": 2.173, "O214": 2.238}, "bader_charge": 3.0, "Ta 4f binding energy from the Fermi level, less that of gaseous TaF₅ from the vacuum, eV": {"r²SCAN": -10.04, "LAK": -9.88, "PBEsol": -9.89}, "its_gain_of_electrons_with_the_hole_in_r²SCAN": 0.77}, {"atom": "Ta217", "place": "3.4 Å into the amorphous Ta₂O₅ from the electrode's outer plane at interface 1", "bonds_angstrom": {"O174": 1.875, "O219": 1.877, "O229": 1.925, "O194": 1.93, "O257": 2.185}, "bader_charge": 2.95, "Ta 4f binding energy from the Fermi level, less that of gaseous TaF₅ from the vacuum, eV": {"r²SCAN": -10.1, "LAK": -9.95, "PBEsol": -9.95}, "its_gain_of_electrons_with_the_hole_in_r²SCAN": 0.71}, {"atom": "Ta167", "place": "4.8 Å into the amorphous Ta₂O₅ from the electrode's outer plane at interface 1", "bonds_angstrom": {"O163": 1.845, "O241": 1.877, "O201": 1.983, "O185": 2.036, "O246": 2.144, "O143": 2.273, "O227": 2.746}, "bader_charge": 2.97}, {"atom": "Ta157", "place": "4.0 Å into the amorphous Ta₂O₅ from the electrode's outer plane at interface 2", "bonds_angstrom": {"O221": 1.801, "O190": 1.878, "O213": 1.951, "O148": 2.111, "O270": 2.255, "O175": 2.334}, "bader_charge": 2.95}, {"atom": "Ta187", "place": "3.0 Å into the amorphous Ta₂O₅ from the electrode's outer plane at interface 2", "bonds_angstrom": {"O205": 1.723, "O247": 1.897, "O147": 1.9, "O175": 1.94}, "bader_charge": 2.81, "Ta 4f binding energy from the Fermi level, less that of gaseous TaF₅ from the vacuum, eV": {"r²SCAN": -10.4, "LAK": -10.25, "PBEsol": -10.23}, "its_gain_of_electrons_with_the_hole_in_r²SCAN": 0.49}, {"atom": "Ta137", "place": "2.3 Å into the amorphous Ta₂O₅ from the electrode's outer plane at interface 2", "bonds_angstrom": {"O255": 1.882, "O218": 1.953, "O236": 1.965, "O166": 2.01, "N4": 2.147}, "bader_charge": 2.75, "Ta 4f binding energy from the Fermi level, less that of gaseous TaF₅ from the vacuum, eV": {"r²SCAN": -10.59, "LAK": -10.45, "PBEsol": -10.31}, "its_gain_of_electrons_with_the_hole_in_r²SCAN": 0.77}], "PBEsol's initial-state shifts of all the Ta atoms, with no hole": [{"layer": "amorphous Ta₂O₅", "bonded_to": "four O and one N", "atoms": 1, "mean_eV": 0.08}, {"layer": "amorphous Ta₂O₅", "bonded_to": "five O and one N", "atoms": 8, "mean_eV": -0.15, "range_eV": [-0.42, 0.16]}, {"layer": "amorphous Ta₂O₅", "bonded_to": "four O", "atoms": 1, "mean_eV": -0.84}, {"layer": "amorphous Ta₂O₅", "bonded_to": "five O", "atoms": 7, "mean_eV": -0.04, "range_eV": [-0.27, 0.15]}, {"layer": "amorphous Ta₂O₅", "bonded_to": "six O", "atoms": 20, "mean_eV": 0.11, "range_eV": [-0.17, 0.62]}, {"layer": "amorphous Ta₂O₅", "bonded_to": "seven O", "atoms": 3, "mean_eV": 0.35, "range_eV": [0.26, 0.45]}], "median minutes for one hole on 32 CPUs, with each functional starting from the last one's orbitals": {"PBEsol": 12.7, "r²SCAN": 17.0, "LAK": 21.6}, "run_times": ["single points of the ground state in VASP, in PBEsol, then r²SCAN, then LAK (270 atoms): 1,966 s on 32 vCPUs (AMD EPYC).", "single points with a core hole in VASP, in PBEsol, then r²SCAN, then LAK, 7 runs (270 atoms): 2,422 to 5,016 s each on 32 vCPUs (AMD EPYC, Intel Xeon)."]}